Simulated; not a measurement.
{"formula": "RuGe", "space_group": "P2_13", "property": "relaxed structure and ground state", "method": {"name": "optB86b-vdW", "program": "VASP 6.6.1", "in_general": "The crystal is relaxed with density functional theory in VASP, a plane-wave PAW code, using optB86b-vdW, a nonlocal van der Waals functional, with spin. DFT starts from a learned potential's guess (PET-MAD or PET-OMat) where that lies near the starting structure, and from the starting structure too where the guess goes far. A few collinear magnetic orders are tried wherever a moment survives, and the relaxation keeps the starting symmetry unless such an order lowers it. All this is at 0 K, for perfectly ordered crystals, without zero-point energy, spin–orbit coupling or a Hubbard U. VASP gives the energies, forces and stresses, and our own optimiser moves the atoms and the cell, with the stress corrected for the finite cutoff."}, "values": {"volume_Å3_per_atom": 14.36, "density_g_per_cm3": 10.04, "formation_energy_eV_per_atom": -0.26, "band_gap_eV": 0.13, "least_direct_gap_eV": 0.24, "magnetic_order": "none"}, "structure": {"cell": {"a": 4.862}, "sites": [["Ru", "4a", 0.3714, 0.3714, 0.3714], ["Ge", "4a", 0.6633, 0.6633, 0.6633]], "relaxed_in": "optB86b-vdW", "starting_structure": "a calculated one from the Materials Project", "before_relaxation": {"space_group": "P2_13", "cell": {"a": 4.857}, "sites": [["Ru", "4a", 0.3725, 0.3725, 0.3725], ["Ge", "4a", 0.664, 0.664, 0.664]]}}, "notes_on_the_results": {"notes": ["Relaxed RuGe: space group P2_13, 8 atoms in the primitive cell, 14.36 Å³ per atom, 10.04 g/cm³", "Neighbours: Ru has 7 Ge (1 at 2.46, 3 at 2.48 and 3 at 2.79 Å) and 6 Ru at 2.98 Å. Ge has 7 Ru (1 at 2.46, 3 at 2.48 and 3 at 2.79 Å). The shortest Ge–Ge distance is 3.02 Å.", "Formation energy: −0.260 eV per atom, from hcp Ru (space group P6_3/mmc) and Ge (space group Fd-3m).", "Magnetism: no moments survive from a start with parallel spins.", "Band gap (optB86b-vdW): 0.13 eV, indirect, from a point near k = (0.2, 0, 0) to a point near k = (0.26, 0.25, 0). The least direct gap is 0.24 eV, at a point near k = (0.29, 0.18, 0). Here k is in the reciprocal axes of the conventional cell."]}, "run_times": {"this_calculation": ["VASP, optB86b-vdW single point, 3 runs (8 atoms): from 34 s (250 k-points) to 40 s (54 k-points, spin-polarised, light settings) on 16 vCPUs, summing to 1.8 min.", "The learned potential PET-OMat, finite-difference Hessian to precondition DFT's relaxation (8 atoms): 7 s on 4 vCPUs (AMD EPYC).", "VASP, optB86b-vdW relaxation (8 atoms, 5×5×5 k-mesh, 3 steps): 75 s on 16 vCPUs (Intel Xeon).", "VASP, optB86b-vdW single point with band energies (8 atoms, 250 k-points, bands at 155 k-points): 1.8 min on 16 vCPUs (AMD EPYC).", "Together these used 79 vCPU-minutes."]}}